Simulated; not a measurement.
{"formula": "Zr3Au4Zn4", "space_group": "Immm", "property": "optical response and colour of a metal", "method": {"name": "r²SCAN", "program": "dft", "known_error": "In our tests on 21 metals, its reflectance near 633 nm missed the measured one by 4 percentage points in the median, but by 19 to 28 in copper, TiN and AuAl₂, and in an earlier test by 38 in VN."}, "notes": ["The spectrum is that of independent particles, without local fields or spin–orbit coupling. The free electrons' damping isn't calculated, but taken as 0.1 eV. The transitions between bands are smeared by 0.1 eV, and their lifetimes, which would smooth peaks and dips, are left out.", "A reflectance is a flat surface's at normal incidence, and the colour is that of its mirror reflection in daylight. They and ε are means over polarisations. The film is free-standing and has that mean ε, and the sunlight is AM1.5G. The sphere is far smaller than the wavelength, and a value for a range is a mean over photon energy.", "r²SCAN puts the filled d bands of Au too high, so any transitions from them begin too low, in a true metal by some tenths of an eV.", "The lowest plasmon is taken as the first energy at which ε₁ rises through zero with an ε₂ under 2, or under 5 if that zero is sharp. The strongest peak of energy loss can lie far higher. Over 8 eV ε₁ often grazes zero, so the plasmon can be many eV wide, and another zero could have counted. Its energy hasn't been tested against measurement."], "values": {"unscreened_plasma_energy_of_free_electrons_eV": 4.63, "least_unscreened_plasma_energy_over_polarisations_eV": 2.15, "polarisation_of_plasmon_and_onset": "along a", "lowest_plasmon_eV": 13.08, "interband_onset_eV": null, "reflectance_percent": {"450 nm": 57, "550 nm": 61, "633 nm": 61, "650 nm": 60}, "permittivity_at_633_nm": {"ε1": -5.4, "ε2": 21}, "interband_ε2": {"0.5 eV": 83, "0.75 eV": 53, "1 eV": 38, "1.25 eV": 25, "1.5 eV": 24, "2 eV": 20, "3 eV": 11, "5 eV": 9.2}, "plasmonic_quality_−ε1/ε2_at_633_nm": 0.26, "colour_CIELAB": {"L*": 82, "a*": -1, "b*": 3, "C*": 3}, "sunlight_absorbed_by_an_opaque_piece_percent": 37, "daylight_through_a_10_nm_film_percent": 23, "width_of_hyperbolic_range_eV": 0.0, "absorption_of_a_small_sphere_in_water_um2_per_um3": {"400 to 700 nm": 16, "700 to 1350 nm": 4.8}, "mean_interband_ε2_from_800_to_2500_nm": 41}, "structure": {"cell": {"a": 3.027, "b": 4.466, "c": 28.397}, "sites": [["Zr", "2a", 0, 0, 0], ["Zr", "4j", 0.5, 0, 0.36], ["Au", "4i", 0, 0, 0.4513], ["Au", "4j", 0.5, 0, 0.1852], ["Zn", "4i", 0, 0, 0.2644], ["Zn", "4j", 0.5, 0, 0.0935]], "relaxed_in": "r²SCAN", "starting_structure": "a calculated one from the Alexandria database"}, "ground_state": {"method": "r²SCAN", "program": "dft", "energy_above_hull_meV_per_atom": 29, "magnetic_order": "none"}, "notes_on_the_results": {"notes": ["The free electrons' plasma energy is 4.63 eV (6.7 along a, 3.8 along b and 2.2 along c). The plasmon is given for light polarised along a, where the crystal conducts best. That polarisation's ε₁ first rises through zero at 4.66 eV, but with an ε₂ of 6.6 that is too damped to count as a plasmon. The lowest zero that is sharp, or has little loss, is the plasmon at 13.08 eV.", "Up to 8 eV, the mean ε₂ of the transitions between bands has a local peak of 9.6 at 5.1 eV. For light polarised along a, the ε₂ of the transitions between bands is already over 1 at 0.3 eV, the lowest energy that is looked at, so no onset is given. A clear window, in which it stays under 1 just above the plasmon, is looked for only where the plasmon lies under 5 eV.", "At 633 nm, by axis, ε is −20 + 20i along a, 1.2 + 19i along b and 2.3 + 24i along c. Depending on the polarisation, it reflects 75% along a, 52% along b and 55% along c, a contrast of 24 points by the unrounded values.", "The absorption of a small sphere of it in water has no strong, clear peak between 0.5 and 5 eV, but rises to 48 μm² per μm³ by 5 eV. The sphere's plasmon needs ε₁ near −3.5 and a small ε₂.", "From 1.17 eV to 2.34 eV, ε₁ is negative for one polarisation and positive for another, and that is the widest of several such stretches. But to count as hyperbolic it has to be larger in size than ε₂ in both, and no such range is 0.05 eV wide. Within that stretch it comes nearest at 1.44 eV, where ε is −25 + 29i along a, −3.9 + 19i along b and 9.0 + 24i along c."]}, "run_times": {"this_property": ["r²SCAN single point with independent-particle optics (11 atoms, 384 k-points, 192-point k-mesh for the optics, 157 bands, k·p interpolation between the k-points): 3.3 min on 4 vCPUs (AMD EPYC)."]}}